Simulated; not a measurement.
{"formula": "ScFeZn11", "space_group": "C2/m", "property": "orbital make-up of the electronic states", "method": {"name": "r²SCAN, with Löwdin's projections of the states", "program": "our DFT code", "known_error": "In our tests on 61 crystals, our DFT code and VASP agreed within 0.05 eV on a centre and 1 point on a share nine times in ten, but another choice of orbitals often changes a share by 10 to 60% of itself, and typically moves a centre by 0.1 eV, or by 0.3 for an early metal's d and 0.7 for a metal's p."}, "notes": ["Our DFT code projects the states on free atoms' orbitals, made orthogonal by Löwdin's method, and our own script averages over energy, so counts and shares are approximate.", "A shell's centre is the mean energy of the middle 80% of its filled states, over all its element's atoms, and its marks are the means around their 10% and 90% points. Its count includes its share of the bonds, so a formally empty shell has one too.", "In our tests against measurement (in arXiv:1505.05245 and arXiv:2007.11150), r²SCAN put the d states of Zn and Cd 1.6 to 3.2 eV too high.", "Energies are from the Fermi level, and states are counted down to −12 eV, or −17 for Sc 3d and Zn 3d. A shell may have gaps between its marks, so its centre is a mean and needn't be a level. Weight in a distant band can pull a mark far out, and the centre too.", "Densities of states are of both spins, and are converged to about 5%, except beside narrow peaks and in dips. Those at the Fermi level are averaged over about 0.1 eV, so beside a steep edge they take in its tail.", "The d shell of Sc is wide enough to take in part of the neighbours' states, so its weight in the filled states and at the Fermi level can be too high.", "The remaining notes are on the crystal's structure and ground state.", "r²SCAN puts the magnetic metals Cr, Fe and Co too low in energy beside many of their compounds, so one that has been made can seem unstable, most of all where that element is among its competing phases.", "r²SCAN can give a metal moments that are too large, or that the real one lacks, and can choose the wrong order."], "caution": "Some of these results are doubtful; see the notes after them.", "values": {"filled_shells": {"Sc 3d": {"electrons_per_atom": 2.3, "centre_eV": -1.63, "lower_mark_eV": -5.7, "upper_mark_eV": -0.2}, "Fe 3d": {"electrons_per_atom": 7.0, "centre_eV": -2.64, "lower_mark_eV": -4.4, "upper_mark_eV": -0.6}, "Zn 3d": {"electrons_per_atom": 10.0, "centre_eV": -7.8, "lower_mark_eV": -8.5, "upper_mark_eV": -7.2}}, "states_at_the_fermi_level_per_eV_per_atom": 0.32, "mean_states_per_eV_per_atom_in_ranges_from_the_fermi_level": {"−1.5 to 0 eV": 0.39, "−0.3 to 0 eV": 0.32, "0 to 0.3 eV": 0.32, "0 to 1.5 eV": 0.36}, "shares_at_the_fermi_level_percent": {"Fe 3d": 26, "Sc 3d": 22, "Zn 3d": 2, "the rest": 50}, "states_at_the_fermi_level_per_eV_per_atom_of_its_element": {"Sc 3d": 0.9, "Fe 3d": 1.08, "Zn 3d": 0.008}}, "structure": {"cell": {"a": 5.033, "b": 12.287, "c": 6.618, "beta": 112.31}, "sites": [["Sc", "2a", 0, 0, 0], ["Fe", "2c", 0, 0, 0.5], ["Zn", "2d", 0, 0.5, 0.5], ["Zn", "4e", 0.25, 0.25, 0], ["Zn", "8j", 0.1143, 0.3933, 0.2159], ["Zn", "8j", 0.1651, 0.1727, 0.3522]], "relaxed_in": "r²SCAN", "starting_structure": "a calculated one from the Alexandria database"}, "ground_state": {"method": "r²SCAN", "program": "our DFT code", "energy_above_hull_meV_per_atom": 33, "magnetic_order": "antiferromagnetic"}, "notes_on_the_results": {"notes": ["Within 1.5 eV of the Fermi level the density of states, per eV and atom and averaged over about 0.1 eV, is highest (0.47) at −0.80 eV. Within 1.5 eV of the Fermi level it is lowest (0.25) at the upper end of that range.", "The rest of the states lies in shells that aren't named, such as most elements' outer s, or in no orbital, as between the atoms. At the Fermi level it is so large that the named shells are a poor description. Most metals' empty p shells aren't projected on, so their neighbours' counts and shares take in part of that weight."]}, "run_times": {"this_property": ["Our DFT code, r²SCAN single point with density of states (26 atoms, 144 k-points, 924-point k-mesh for the density of states, spin-polarised): 3.0 min on 16 vCPUs (AMD EPYC)."]}}